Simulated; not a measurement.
{"formula": "Na2CdUCl8", "space_group": "P2/m", "property": "magnetic ground state among collinear orders", "method": {"name": "r²SCAN+U (U = 1 eV on uranium)", "program": "our DFT code", "known_error": "On oxides and halides of Ce and uranium we have tested it on only two measured magnets, which are too few to give its error."}, "notes": ["The moments are spins alone, and a site's is that within a sphere whose radius is about 0.4 of its atom's shortest bond.", "The values with spin–orbit coupling rest on a further run, with no atom moved and the spins started along c. All the others leave it out. A small change in an actinide's spin doesn't show that the coupling matters little.", "The moments on uranium are the spins alone, without the orbital moment, which opposes the spin and is usually as large or larger. The real moments on uranium, and their order, may be quite different, or they may vanish.", "In our tests on UO₂, CeO₂ and CeF₃, the gap in r²SCAN+U was about 1 to 3 eV too narrow (against the measured gaps in Chen and Kaltsoyannis, J. Phys. Chem. C 126, 11426, 2022; Lukens et al., Chemical Science, 2023; and Itoh et al., Journal of Luminescence, 2009)."], "caution": "Some of these results are doubtful; see the notes after them.", "values": {"magnetic_order": "ferromagnetic", "kind_of_order_is_decided_in_this_method": false, "net_moment_μB_per_formula_unit": 2.0, "magnetisation_T": 0.07, "site_moments_μB": {"U": 1.88}, "with_spin_orbit": {"sizes_of_spin_moments_μB": {"U": 1.76}, "net_spin_moment_μB_per_formula_unit": 1.89}, "without_it_on_the_same_k_points": {"sizes_of_spin_moments_μB": {"U": 1.88}, "net_spin_moment_μB_per_formula_unit": 2.0}, "list_of_orders": [{"order": "spins opposed in all of the U–U pairs at 6.25 Å, all at 6.46 Å and none at 8.24 Å", "energy_meV_per_magnetic_atom": -0.5}, {"order": "spins opposed in all of the U–U pairs at 6.25 Å, none at 6.46 Å and none at 8.24 Å", "energy_meV_per_magnetic_atom": -0.4}, {"order": "spins opposed in all of the U–U pairs at 6.25 Å, none at 6.46 Å and all at 8.24 Å", "energy_meV_per_magnetic_atom": -0.4}, {"order": "spins opposed in all of the U–U pairs at 6.25 Å, all at 6.46 Å and all at 8.24 Å", "energy_meV_per_magnetic_atom": -0.4}, {"order": "parallel spins", "energy_meV_per_magnetic_atom": 0}]}, "structure": {"cell": {"a": 6.246, "b": 8.235, "c": 6.459, "beta": 93.94}, "sites": [["Na", "2i", 0, 0.2357, 0], ["Cd", "1g", 0.5, 0, 0.5], ["U", "1h", 0.5, 0.5, 0.5], ["Cl", "2m", 0.2491, 0, 0.19], ["Cl", "2n", 0.2343, 0.5, 0.1694], ["Cl", "4o", 0.2732, 0.2636, 0.6594]], "relaxed_in": "r²SCAN+U (U = 1 eV on uranium)", "starting_structure": "a calculated one from the Alexandria database"}, "ground_state": {"method": "r²SCAN+U", "program": "our DFT code", "energy_above_hull_meV_per_atom": 29}, "repeats": [{"of": "relaxation and ground state", "report": ["VASP relaxed Na₂CdUCl₈ again in r²SCAN+U, from our DFT code's structure and magnetic order, with VASP's own PAW files. Our DFT code's values are in brackets.", "It has space group P2/m, with a = 6.241 Å (6.246 Å), b = 8.225 Å (8.235 Å), c = 6.443 Å (6.459 Å), β = 93.93° (93.94°), and no atom shifted by more than 0.020 Å within the cell.", "Formation energy: −1.888 eV per atom (−1.888).", "Volume: 27.49 Å³ per atom (27.62).", "Gap: 1.90 eV (1.85).", "Net moment: 2.00 μB per formula unit (2.00).", "Largest site moment: 1.88 μB (1.88).", "VASP's U acts within its atomic spheres, on other orbitals than our DFT code's, so the codes differ more than they would without a U. VASP's fitted energies for U and Cl were matched to our DFT code's results, so the formation energies agree partly by construction.", "The repeat ended in the magnetic order that it was started in.", "VASP can't search for the lowest filling of the f orbitals, so it was started from the one that our DFT code found, and kept that. Started from free atoms instead, it finds another filling, with a gap of about 1.7 eV, 5 meV per atom higher."], "run_times": {"this_calculation": ["The learned potential PET-OMat, finite-difference Hessian to precondition DFT's relaxation (12 atoms): 15 s on 4 vCPUs (Intel Xeon).", "VASP, r²SCAN+U relaxation (12 atoms, 128 k-points, spin-polarised, 3 steps): 26 min on 32 vCPUs (AMD EPYC).", "VASP, r²SCAN+U single point (12 atoms, 128 k-points, spin-polarised): 18 min on 16 vCPUs (Intel Xeon).", "VASP, r²SCAN+U single point with band energies (12 atoms, 128 k-points, bands at 156 k-points, spin-polarised): 29 min on 16 vCPUs (AMD EPYC).", "Together these used 27 vCPU-hours."]}}], "notes_on_the_results": {"notes": ["By their coarse meshes of k-points, the list's energies can be several meV off.", "The lowest orders that were compared lie within 1 meV per magnetic atom of each other, so in this method the crystal would order only below about 10 K, if at all, unless other pairs of spins couple more strongly.", "The magnetic order is undecided, since the lowest states are too close to rank with confidence. One of them has opposed spins and no net moment, and the values are for another.", "This is the lowest state found from nine collinear starts. The list's distances and energies, per U, are from rougher runs with fewer k-points, on the structure relaxed from parallel spins. With the full k-points, and relaxed only where that promised a gain, the best other state lies within 0.1 meV per U of it. In the rougher runs, an opposed order at −0.4 meV per U has a gap in r²SCAN+U that is 0.07 eV wider than parallel spins'. The list leaves out further states, from −0.4 up.", "The electrons with a U may settle in several states, and this is the lowest that a search found in this cell."]}}